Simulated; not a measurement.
{"formula": "Ti4Ir2N", "space_group": "Fd-3m", "property": "relaxed structure and formation energy", "method": {"name": "r²SCAN", "program": "dft", "known_error": "On alloys and other crystals with few anions or none in our tests, it missed measured formation enthalpies by 0.05 eV per atom and volumes by 1.5% on average. Its competing phases and elements may have used any of our builds. Put on one zero, their energies agreed within 0.13 meV per atom in nine of ten, but about one magnetic run in fifty ended in another state."}, "notes": ["A learned potential took the relaxation's first steps, and DFT finished it. No distortion of lower symmetry was looked for, except any that an order of spins or orbitals brings, so the crystal may be unstable against one.", "The values with spin–orbit coupling rest on a further run, with no atom moved and the spins started along c. All the others leave it out.", "The hull is built from a list of measured and predicted phases of these elements, in the same method. Most of those were relaxed by a learned potential and then loosely by DFT, which in a few left the potential's cell as it was.", "In our tests the cohesive energies of 22 transition metals missed by 0.4 eV per atom on average, and a compound carries its elements' errors in proportion.", "The states at the Fermi level are averaged over about 0.1 eV.", "A label such as Ti1 counts that element's sites, in the structure's order.", "The formation energy is relative to ω-Ti (lower in r²SCAN than its usual form), fcc Ir and N₂ molecules.", "Our list of phases has no other structure of this formula, so none was compared."], "caution": "Some of these results are doubtful; see the notes after them.", "values": {"formation_energy_eV_per_atom": -1.186, "energy_above_hull_meV_per_atom": 23, "cohesive_energy_eV_per_atom": 6.58, "band_gap_eV": 0.0, "states_at_fermi_level_per_eV_per_atom": 0.92, "unenhanced_sommerfeld_coefficient_mJ_per_K2_per_mol_of_atoms": 2.18, "density_g_per_cm3": 10.04, "volume_Å3_per_atom": 13.94, "magnetic_order": "ferromagnetic", "kind_of_order_is_decided_in_this_method": false, "net_moment_μB_per_formula_unit": 0.22, "formation_energy_with_spin_orbit_eV_per_atom": -1.191, "band_gap_with_spin_orbit_eV": 0.0, "states_at_fermi_level_with_spin_orbit_per_eV_per_atom": 0.82, "dimensions_of_bonding": 3, "is_polar": false, "nearest_neighbours_Å": {"Ti–N": 2.15, "Ti–Ir": 2.55}, "neighbours": {"Ti1": "6 Ir at 2.55 Å and 6 Ti at 3.04 Å [icosahedron]", "Ti2": "2 N at 2.15 Å (144° apart), 4 Ir (2 at 2.66 and 2 at 3.03 Å) and 10 Ti (4 at 2.98, 2 at 3.04 and 4 at 3.11 Å)", "Ir": "9 Ti (3 at 2.55, 3 at 2.66 and 3 at 3.03 Å) and 3 Ir at 2.89 Å", "N": "6 Ti at 2.15 Å [NTi₆ octahedron]"}, "lowest_mixture_of_other_formulas": [{"formula": "Ti3IrN", "space_group": "Imma", "share_of_atoms": 0.714, "formation_energy_eV_per_atom": -1.31, "structure_is_from": "Alexandria"}, {"formula": "TiIr", "space_group": "Cmmm", "share_of_atoms": 0.286, "formation_energy_eV_per_atom": -0.957, "structure_is_from": "OQMD"}], "energy_above_that_mixture_meV_per_atom": 23}, "structure": {"origin_choice": 2, "cell": {"a": 11.602}, "sites": [["Ti", "16c", 0, 0, 0], ["Ti", "48f", 0.4431, 0.125, 0.125], ["Ir", "32e", 0.2132, 0.2132, 0.2132], ["N", "16d", 0.5, 0.5, 0.5]], "relaxed_in": "r²SCAN", "before_relaxation": {"source": "a guess, made by putting other elements into another crystal's structure, and relaxing or resizing it with learned potentials", "space_group": "Fd-3m", "origin_choice": 2, "cell": {"a": 11.636}, "sites": [["Ti", "16c", 0, 0, 0], ["Ti", "48f", 0.4434, 0.125, 0.125], ["Ir", "32e", 0.2137, 0.2137, 0.2137], ["N", "16d", 0.5, 0.5, 0.5]]}}, "notes_on_the_results": {"notes": ["The relaxed crystal is itself among the listed phases, one built by analogy with a form of Zr₄Ir₂N.", "The magnetic order is undecided, since the lowest states are too close to rank with confidence. DFT often gives a metal weak moments that the real one lacks, so this one's may not be real."]}, "run_times": {"relaxation_and_ground_state": ["The learned potential PET-MAD, first guess at the structure, which DFT may not use (28 atoms): 14 s on 4 vCPUs (AMD EPYC).", "r²SCAN single point, 3 runs (28 atoms): from 23 s (5×5×5 k-mesh, light settings) to 41 s (6×6×6 k-mesh) on 4 vCPUs (Intel Xeon), summing to 89 s.", "r²SCAN single point, 10 runs (spin-polarised): from 13 s to 4.2 min (both of those: 28 atoms, 5×5×5 k-mesh, light settings) on 16 vCPUs (Intel Xeon), summing to 10 min.", "r²SCAN relaxation (28 atoms, 5×5×5 k-mesh, spin-polarised, 5 steps): 46 s on 16 vCPUs (Intel Xeon).", "r²SCAN single point with band energies (28 atoms, 6×6×6 k-mesh, bands at 29 k-points, spin-polarised): 57 s on 16 vCPUs (Intel Xeon).", "r²SCAN single point with density of states (28 atoms, 4×4×4 k-mesh, 8×8×8 k-mesh for the density of states, spin-polarised): 23 s on 16 vCPUs (Intel Xeon).", "r²SCAN+SOC single point with density of states (28 atoms, 4×4×4 k-mesh, 8×8×8 k-mesh for the density of states): 5.5 min on 16 vCPUs (Intel Xeon).", "Together these used 4.8 vCPU-hours."]}}